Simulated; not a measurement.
{"formula": "Ta5VFe4", "space_group": "P4/mmm", "property": "plasma frequency and Fermi velocity", "method": {"name": "r²SCAN", "program": "The DFT code and BoltzTraP2 26.3.1", "known_error": "In our tests on 28 metals, its plasma frequencies missed the measured ones by 13% in the median and were mostly too high, most of all in the magnets Fe and FeSn, at 1.7 and 2.6 times the measured."}, "notes": ["BoltzTraP2 interpolated the bands from 891 irreducible k-points. The sums over the Fermi surface are at 300 K, without spin–orbit coupling. The plasma frequency is Drude's, unscreened. All electrons are taken to have one mean free path λ, which isn't calculated. Correlations that make electrons heavier are left out.", "These are the figures of the magnetic order that is given, and can change much with that order.", "The remaining notes are on the crystal's structure and ground state.", "r²SCAN puts the magnetic metals Cr, Fe and Co too low in energy beside many of their compounds, so one that has been made can seem unstable, most of all where that element is among its competing phases.", "r²SCAN can give a metal moments that are too large, or that the real one lacks, and can choose the wrong order."], "caution": "The crystal's structure or ground state is in some doubt; see the notes after the results.", "values": {"plasma_frequency_eV": 3.81, "rms_fermi_velocity_1e5_m_per_s": 3.47, "resistivity_times_mean_free_path_1e-16_ohm_m2": 13.1, "lowest_plasma_frequency_eV": 2.68, "highest_plasma_frequency_eV": 4.26, "resistivity_times_mean_free_path_along_best_axis_1e-16_ohm_m2": 10.6, "resistivity_times_mean_free_path_along_worst_axis_1e-16_ohm_m2": 25.7, "spin_polarisation_of_current_percent": 32}, "structure": {"cell": {"a": 3.071, "c": 15.525}, "sites": [["Ta", "1a", 0, 0, 0], ["Ta", "2g", 0, 0, 0.1971], ["Ta", "2g", 0, 0, 0.3943], ["V", "1d", 0.5, 0.5, 0.5], ["Fe", "2h", 0.5, 0.5, 0.0991], ["Fe", "2h", 0.5, 0.5, 0.2948]], "relaxed_in": "r²SCAN", "starting_structure": "a calculated one from the Alexandria database"}, "ground_state": {"method": "r²SCAN", "program": "dft", "energy_above_hull_meV_per_atom": 61, "magnetic_order": "ferrimagnetic", "kind_of_order_is_decided_in_this_method": false}, "notes_on_the_results": {"notes": ["The plasma frequency is 4.26 eV in the ab plane and 2.68 along c, with a root mean square of 3.81.", "The resistivity times λ is 10.6 × 10⁻¹⁶ Ω m² in the ab plane and 25.7 along c, with a harmonic mean of 13.1.", "The mean plasma frequency is 3.09 eV for the majority spin and 2.22 eV for the minority spin, which add in squares. In these sums the two spins have 0.45 and 0.22 states per eV and atom, with root-mean-square velocities of 3.45 and 3.52 × 10⁵ m/s. With one relaxation time, the current's spin polarisation is 32%, in favour of the majority spin.", "The remaining notes are on the crystal's structure and ground state.", "The magnetic order is undecided, since the lowest states are too close to rank with confidence."]}, "run_times": {"this_property": ["r²SCAN single point with band energies, 8 runs (10 atoms, 576 k-points, spin-polarised): from 18 s (bands at 446 k-points) to 37 s (bands at 320 k-points) on 16 vCPUs (AMD EPYC), summing to 3.5 min.", "BoltzTraP2, band interpolation and Boltzmann transport, 4 runs (10 atoms, 18 bands): from 5 s (63 irreducible k-points) to 13 s (891 irreducible k-points) on 4 vCPUs (AMD EPYC), summing to 32 s.", "Together these used 59 vCPU-minutes."]}}